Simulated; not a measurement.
{"formula": "NiCr2O6", "space_group": "P-1", "property": "altermagnetism and spin splitting", "method": {"name": "r²SCAN+U (U = 2.4 eV on Ni and 1 eV on Cr)", "program": "dft", "known_error": "Its classing of a given order agreed with a second analysis for all 137 antiferromagnets in our tests, so it is as sure as the calculated order and structure."}, "notes": ["The remaining notes are on the crystal's structure and ground state.", "In our tests on oxides, the gap in r²SCAN with a U missed measured ones by 0.5 eV on average, and was about as often too wide as too narrow.", "r²SCAN+U can choose the wrong magnetic order, or give one to a crystal that really has none."], "values": {"is_altermagnet": false, "largest_spin_moment_within_a_sphere_μB": 1.63}, "structure": {"cell": {"a": 5.022, "b": 7.146, "c": 9.088, "alpha": 102.76, "beta": 90.58, "gamma": 98.18}, "sites": [["Ni", "1a", 0, 0, 0], ["Ni", "2i", 0.0502, 0.9748, 0.6603], ["Cr", "2i", 0.153, 0.432, 0.2378], ["Cr", "2i", 0.4791, 0.294, 0.5215], ["Cr", "2i", 0.5015, 0.2907, 0.9088], ["O", "2i", 0.1215, 0.1799, 0.1997], ["O", "2i", 0.172, 0.1529, 0.5297], ["O", "2i", 0.1383, 0.5137, 0.7582], ["O", "2i", 0.204, 0.1367, 0.8534], ["O", "2i", 0.3054, 0.4533, 0.4256], ["O", "2i", 0.3205, 0.4438, 0.0623], ["O", "2i", 0.3039, 0.8281, 0.0238], ["O", "2i", 0.3551, 0.8311, 0.6002], ["O", "2i", 0.3872, 0.7015, 0.2857]], "relaxed_in": "r²SCAN+U (U = 2.4 eV on Ni and 1 eV on Cr)", "starting_structure": "a guess, made by putting other elements into another crystal's structure, and relaxing or resizing it with learned potentials"}, "ground_state": {"method": "r²SCAN+U", "program": "dft", "energy_above_hull_meV_per_atom": 108, "magnetic_order": "antiferromagnetic"}, "notes_on_the_results": {"notes": ["In the calculated order, spins are parallel out to 3.09 Å, and opposed in all of the Cr2–Ni2 pairs at 3.25 Å and in all of the Cr3–Ni1 pairs at 3.27 Å. An element's sites are numbered as they come in the structure. The real crystal's pattern can be another.", "It isn't an altermagnet, since a translation takes one spin's atoms to the other's, which makes the two spins' bands the same at every k-point. None of the orders that were searched is one."]}}